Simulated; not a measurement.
{"formula": "WFeGe", "space_group": "F-43m", "property": "Bader charges", "method": {"name": "r²SCAN, with Bader's analysis of the density", "program": "our DFT code", "known_error": "In our tests on over 100 crystals, our DFT code's and VASP's mean charges of an element differed by 0.01 e in the median, and by about 0.3 e at most, in perchlorates, where our DFT code's match a calculation with all the electrons."}, "notes": ["A Bader charge is not an oxidation state: in a salt it's usually smaller, and in an alloy it also counts how the atoms share the space.", "Our own script averages the atoms' charges, and gives any maximum of the density on a bond between two like atoms of a non-metal or metalloid to those atoms.", "The values leave out spin–orbit coupling.", "The remaining notes are on the crystal's structure and ground state.", "r²SCAN puts the magnetic metals Cr, Fe and Co too low in energy beside many of their compounds, so one that has been made can seem unstable, most of all where that element is among its competing phases.", "In an intermetallic compound, boride, carbide or silicide of a transition metal, the gap in r²SCAN can be too wide as well as too narrow."], "structure": {"cell": {"a": 5.589}, "sites": [["W", "4a", 0, 0, 0], ["Fe", "4c", 0.25, 0.25, 0.25], ["Ge", "4b", 0.5, 0.5, 0.5]], "relaxed_in": "r²SCAN", "starting_structure": "a calculated one from the Open Quantum Materials Database"}, "values": {"mean_charges_e": {"W": 0.77, "Fe": -0.53, "Ge": -0.24}, "mean_basin_volumes_Å3": {"W": 15.8, "Fe": 12.2, "Ge": 15.6}}, "ground_state": {"method": "r²SCAN", "program": "our DFT code", "energy_above_hull_meV_per_atom": 75, "magnetic_order": "none"}, "run_times": {"this_property": ["Our DFT code, r²SCAN single point with Bader charges (3 atoms, 1,024 k-points): 13 s on 4 vCPUs (AMD EPYC)."]}}